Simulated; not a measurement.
{"formula": "Sc7PS5", "space_group": "Cmcm", "property": "magnetic ground state among collinear orders", "method": {"name": "r²SCAN", "program": "dft", "known_error": "On metals with no moment on V to Ni or in an f shell in our tests, it told rightly whether a magnet has a net moment or is an antiferromagnet in 4 of 7, gave moments to 7 of 18 that have no magnetic order, and made weak magnets' moments several times too large. Its competing phases and elements may have used any of our builds. Put on one zero, their energies agreed within 0.13 meV per atom in nine of ten, but about one magnetic run in fifty ended in another state."}, "notes": ["The moments are spins alone, and a site's is that within a sphere whose radius is about 0.4 of its atom's shortest bond.", "A label such as Sc3 counts that element's sites, in the structure's order.", "The polarisation is averaged over about 0.1 eV."], "caution": "Some of these results are doubtful; see the notes after them.", "values": {"magnetic_order": "ferromagnetic", "kind_of_order_is_decided_in_this_method": false, "net_moment_μB_per_formula_unit": 0.73, "magnetisation_T": 0.036, "site_moments_μB": {"Sc3": 0.12, "Sc2": 0.04}, "spin_polarisation_at_fermi_level_percent": 2, "list_of_orders": [{"order": "parallel spins", "energy_meV_per_magnetic_atom": 0}, {"order": "no moments", "energy_meV_per_magnetic_atom": 12.5}]}, "structure": {"cell": {"a": 3.649, "b": 12.045, "c": 21.484}, "sites": [["Sc", "4c", 0, 0.4634, 0.25], ["Sc", "8f", 0, 0.0942, 0.6191], ["Sc", "8f", 0, 0.1899, 0.18], ["Sc", "8f", 0, 0.3616, 0.5383], ["P", "4c", 0, 0.8084, 0.25], ["S", "4a", 0, 0, 0], ["S", "8f", 0, 0.2771, 0.0726], ["S", "8f", 0, 0.4497, 0.6449]], "relaxed_in": "r²SCAN", "starting_structure": "a calculated one from the Alexandria database"}, "ground_state": {"method": "r²SCAN", "program": "dft", "energy_above_hull_meV_per_atom": 23}, "notes_on_the_results": {"notes": ["By their coarse meshes of k-points, the list's energies can be several meV off.", "The crystal's relaxation began in space group Cmc2_1 with 26 atoms in the primitive cell, and ended within 0.03 Å of the higher symmetry of space group Cmcm.", "The magnetic order is undecided, since a rougher run with opposed spins, which are slight within the atomic spheres, ended near or below parallel spins and wasn't followed up. The values are for the lowest of the other states. DFT often gives a metal weak moments that the real one lacks, so this one's may not be real.", "No state is clearly lower than this one, of those found from eight collinear starts. The list's distances and energies, per magnetic atom, are from rougher runs with fewer k-points, on the structure relaxed from parallel spins. With the two compared states relaxed and with the full k-points, the best other state lies 10.9 meV per magnetic atom higher. One rougher run, whose opposed spins are slight within the atomic spheres, ended 2.7 meV per magnetic atom above parallel spins, and isn't counted among the other states. So parallel spins may lead by less or not at all. The atoms that count as magnetic here are 2/7 of the Sc."]}}